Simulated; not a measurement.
{"formula": "ZnNiO(AsO4)", "space_group": "Pnma", "property": "relaxed structure and formation energy", "method": {"name": "r²SCAN+U (U = 2.4 eV on Ni)", "program": "dft", "known_error": "On oxides and halides with a U in our tests, it missed measured formation enthalpies by 0.03 eV per atom and volumes by 1% on average. Its competing phases and elements may have used any of our builds. Put on one zero, their energies agreed within 0.13 meV per atom in nine of ten, but about one magnetic run in fifty ended in another state."}, "notes": ["A learned potential took the relaxation's first steps, and DFT finished it. No distortion of lower symmetry was looked for, except any that an order of spins or orbitals brings, so the crystal may be unstable against one.", "The hull is built from a list of measured and predicted phases of these elements, in the same method. Most of those were relaxed by a learned potential and then loosely by DFT, which in a few left the potential's cell as it was.", "The energies of the metals with a U, and of O₂, F₂ and Cl₂, each have a shift that is fitted to measured formation enthalpies.", "A label such as O1 counts that element's sites, in the structure's order.", "The formation energy is relative to hcp Zn, Ni's fitted energy, black As (not its usual form) and O₂'s fitted energy.", "In our tests on oxides, the gap in r²SCAN with a U missed measured ones by 0.5 eV on average, and was about as often too wide as too narrow.", "r²SCAN+U can choose the wrong magnetic order, or give one to a crystal that really has none."], "caution": "Some of these results are doubtful; see the notes after them.", "values": {"formation_energy_eV_per_atom": -1.344, "energy_above_hull_meV_per_atom": 77, "band_gap_eV": 0.41, "gap_is_direct": false, "least_direct_gap_eV": 0.63, "density_g_per_cm3": 4.94, "volume_Å3_per_atom": 11.73, "magnetic_order": "ferromagnetic", "kind_of_order_is_decided_in_this_method": true, "net_moment_μB_per_formula_unit": 1.0, "dimensions_of_bonding": 3, "is_polar": false, "nearest_neighbours_Å": {"As–O": 1.67, "Zn–O": 1.86, "Ni–O": 1.87}, "neighbours": {"Zn": "4 O (1 at 1.86, 1 at 1.96 and 2 at 2.06 Å) [ZnO₄, with angles of 82, 98, 115 and 151°]", "Ni": "6 O (2 at 1.87, 2 at 1.99 and 2 at 2.03 Å) [NiO₆ octahedron, angles 80 to 100°]", "As": "4 O (1 at 1.67, 1 at 1.69 and 2 at 1.70 Å) [AsO₄ tetrahedron, angles 107 to 113°]", "O1": "1 As at 1.67 Å and 1 Zn at 1.86 Å (As–O–Zn 133°)", "O2": "1 As at 1.69 Å and 2 Ni at 2.03 Å", "O3": "2 Ni at 1.87 Å and 1 Zn at 1.96 Å", "O4": "1 As at 1.70 Å, 1 Ni at 1.99 Å and 1 Zn at 2.06 Å"}, "shortest_distances_of_other_pairs_Å": {"Zn–Ni": 2.92, "Ni–Ni": 2.98}, "lowest_mixture_of_other_formulas": [{"formula": "Zn3(AsO4)2", "space_group": "P2_1/c", "share_of_atoms": 0.451, "formation_energy_eV_per_atom": -1.62, "structure_is_from": "the Materials Project"}, {"formula": "Ni3(AsO4)2", "space_group": "Cmce", "share_of_atoms": 0.361, "formation_energy_eV_per_atom": -1.414, "structure_is_from": "the Materials Project"}, {"formula": "ZnNi2O4", "space_group": "I4_1/a", "share_of_atoms": 0.146, "formation_energy_eV_per_atom": -1.222, "structure_is_from": "the Materials Project"}, {"formula": "O2", "share_of_atoms": 0.042}], "energy_above_that_mixture_meV_per_atom": 77}, "structure": {"cell": {"a": 7.805, "b": 5.953, "c": 8.079}, "sites": [["Zn", "4c", 0.0081, 0.25, 0.3103], ["Ni", "4a", 0, 0, 0], ["As", "4c", 0.3446, 0.25, 0.8202], ["O", "4c", 0.0031, 0.25, 0.5406], ["O", "4c", 0.1476, 0.25, 0.9059], ["O", "4c", 0.3925, 0.25, 0.4047], ["O", "8d", 0.1413, 0.5119, 0.2042]], "relaxed_in": "r²SCAN+U (U = 2.4 eV on Ni)", "before_relaxation": {"source": "a calculated one from the Alexandria database", "space_group": "Pnma", "cell": {"a": 7.953, "b": 6.067, "c": 8.211}, "sites": [["Zn", "4c", 0.0109, 0.25, 0.31], ["Ni", "4a", 0, 0, 0], ["As", "4c", 0.3442, 0.25, 0.8225], ["O", "4c", 0.0039, 0.25, 0.5394], ["O", "4c", 0.1462, 0.25, 0.908], ["O", "4c", 0.3943, 0.25, 0.4038], ["O", "8d", 0.1416, 0.5121, 0.2057]]}}, "notes_on_the_results": {"notes": ["Through its 4 O, Zn shares edges with 2 Ni, and corners with 3 As. Through its 6 O, Ni shares edges with 2 Zn and 2 Ni, and corners with 4 As. Through its 4 O, As shares corners with 3 Zn and 4 Ni.", "No other structure of this formula was found to lie lower.", "The gap depends on the magnetic order: on the k-points of the final runs in r²SCAN+U, an order with opposed spins at +2.1 meV per Ni has a gap about 0.5 eV wider than the given order's.", "Occupations of the d shells' natural orbitals, out of 1 for each spin, with U = 2.4 eV on Ni: Ni, majority 1.00 × 2, 0.99, 0.98, 0.66 and minority 1.00 × 2, 0.99, 0.32, 0.18.", "The electrons with a U may settle in several states, and this is the lowest that a search found in this cell.", "The band gap is indirect, from Γ to the zone-boundary point k = (0, 0.5, 0.5). Both edges of the gap belong to the majority spin. The least direct gap within one spin lies at the zone-boundary point k = (0, 0.5, 0.5). Here k is in the reciprocal axes of the conventional cell."]}, "run_times": {"relaxation_and_ground_state": ["The learned potential PET-OMat, first guess at the structure, which DFT may not use (32 atoms): 11 s on 4 vCPUs (AMD EPYC).", "r²SCAN+U single point, 7 runs (32 atoms): from 17 s (36 k-points, light settings) to 42 s (24 k-points, spin-polarised) on 4 vCPUs (AMD EPYC), summing to 3.5 min.", "r²SCAN+U single point, 20 runs (spin-polarised): from 10 s (32 atoms, 36 k-points, light settings) to 84 s (64 atoms, 64 k-points) on 16 vCPUs (AMD EPYC), summing to 9.2 min.", "r²SCAN+U search for the lowest filling of the orbitals, 3 runs (32 atoms, 8 k-points, spin-polarised, light settings): 31 to 46 s each on 4 vCPUs (AMD EPYC), summing to 2.0 min.", "r²SCAN+U relaxation (32 atoms, 48 k-points, spin-polarised, 7 steps): 37 s on 16 vCPUs (AMD EPYC).", "r²SCAN+U single point with band energies, 3 runs (32 atoms, 128 k-points, spin-polarised): from 29 s (bands at 7 k-points) to 59 s (bands at 94 k-points) on 16 vCPUs (AMD EPYC), summing to 2.1 min.", "Together these used 3.6 vCPU-hours."]}}